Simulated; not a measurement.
{"material": "amorphous Ca₀.₉Si₀.₁O₁.₁ on 4H-SiC", "family": "amorphous insulators on GaN and silicon carbide", "design": {"channel": "4H-SiC", "host": "Ca", "guest": "Si", "share": 0.1, "nitrogen": 0}, "what": "one periodic stack of amorphous Ca₀.₉Si₀.₁O₁.₁ and 4H-SiC(0001), with two interfaces", "formula": "Ca45C120H24O67Si125", "method": "Quenched from the melt with the learned potential PET-MAD, and partly relaxed in r²SCAN with the channel's inner planes held. The barriers use this stack's line-up, HSE06 edges for the channel, and dielectric-dependent PBE0 edges for the vibrating glass. The channel is two mirrored halves, whose backs are capped with hydrogen and face each other across a gap.", "check_against_measurements": {"summary": "Barriers for holes were compared with 18 photoemission values from three groups, mostly of simple oxides on GaN. A change of insulator within one group's values was 0.63 eV off, against 1.03 eV for predicting no change, but among the metal oxides alone it was hardly better than predicting no change. Barriers for electrons failed the same check (1.6 eV off, no better than no change), and oxynitrides, the interface's own dipole and the other properties are unchecked.", "properties": {"barrier for holes": {"bar": "missed, with an error in a change of 0.63 eV, where 0.5 was allowed and predicting no change gives 1.03", "least_change_taken_as_resolved": "0.65 eV"}}, "failed": {"barrier for electrons": "an error in a change of 1.63 eV, against a bar of 0.50 and 1.60 for predicting no change"}}, "known_limit": "Against 12 measured cases on GaN and SiC, ten of this method's conduction edges were within about 0.8 eV, as often high as low. MgO's was about 3 eV too low, and that of an oxide of Al and Ti 1.5 eV too high. So a change in the barrier for electrons between insulators was no better than predicting none.", "caveats": ["By our own rule, a cell is partly crystallised if its cations' strongest Bragg peak is over half a perfect crystal's. Glassy ones have 0.15 to 0.4 of it, and some lie between.", "The hybrid's gaps of these glasses can miss those of real films by about 2 eV either way. Silica's is 9.9 eV against a measured 8.9 (Afanas'ev and Stesmans, 2000), and MgO's barriers on GaN are 2.3 eV for holes and 0.1 for electrons, against a measured 1.2 and 2.8 (Supardan and colleagues, 2019)."], "quench_ps": 13.8, "partly_crystallised": false, "strongest_bragg_peak_of_the_cations": 0.186, "barriers_ev": {"electrons": -1.18, "holes": 3.313}, "r2scan_gap_at_one_k_point_ev": 0.31, "largest_force_left_ev_angstrom": 0.439, "structure_from_learned_potential": {"lattice_angstrom": [[9.228, 5.328, 0.0], [-9.228, 5.328, 0.0], [0.0, 0.0, 53.321]], "sites_fractional": [["Si", 0.0032, 0.5037, 0.5115], ["Si", 0.1681, 0.8342, 0.5151], ["Si", 0.0056, 0.0047, 0.5146], ["Si", 0.1704, 0.3364, 0.5137], ["Si", 0.3362, 0.6672, 0.5151], ["Si", 0.3359, 0.1687, 0.5138], ["Si", 0.5041, 0.4994, 0.5151], ["Si", 0.6659, 0.8353, 0.5156], ["Si", 0.5024, 0.0004, 0.5141], ["Si", 0.6684, 0.3339, 0.5149], ["Si", 0.8359, 0.6746, 0.5153], ["Si", 0.839, 0.1711, 0.5133], ["C", 0.1703, 0.6692, 0.5022], ["C", 0.3349, 0.0005, 0.5023], ["C", 0.1697, 0.1707, 0.502], ["C", 0.3369, 0.501, 0.5027], ["C", 0.5009, 0.8335, 0.5022], ["C", 0.5041, 0.3344, 0.5022], ["C", 0.6679, 0.6694, 0.5028], ["C", 0.8351, 0.0022, 0.5031], ["C", 0.6707, 0.1691, 0.5025], ["C", 0.8342, 0.5037, 0.5028], ["C", 0.003, 0.8364, 0.5024], ["C", 0.0035, 0.3357, 0.5011], ["Si", 0.1678, 0.6678, 0.4668], ["Si", 0.3332, 0.9997, 0.4671], ["Si", 0.1672, 0.1674, 0.4668], ["Si", 0.3342, 0.5002, 0.4672], ["Si", 0.5, 0.8329, 0.4671], ["Si", 0.5009, 0.3337, 0.467], ["Si", 0.6668, 0.6673, 0.4674], ["Si", 0.8331, 0.9999, 0.4672], ["Si", 0.6671, 0.167, 0.4669], ["Si", 0.8328, 0.5009, 0.467], ["Si", 0.0004, 0.8338, 0.4672], ["Si", 0.0006, 0.3333, 0.4662], ["C", 0.1667, 0.5, 0.455], ["C", 0.3333, 0.8333, 0.455], ["C", 0.1667, 1.0, 0.455], ["C", 0.3333, 0.3333, 0.455], ["C", 0.5, 0.6667, 0.455], ["C", 0.5, 0.1667, 0.455], ["C", 0.6667, 0.5, 0.455], ["C", 0.8333, 0.8333, 0.455], ["C", 0.6667, 1.0, 0.455], ["C", 0.8333, 0.3333, 0.455], ["C", 0.0, 0.6667, 0.455], ["C", 0.0, 0.1667, 0.455], ["Si", 0.1667, 0.5, 0.4195], ["Si", 0.3333, 0.8333, 0.4195], ["Si", 0.1667, 1.0, 0.4195], ["Si", 0.3333, 0.3333, 0.4195], ["Si", 0.5, 0.6667, 0.4195], ["Si", 0.5, 0.1667, 0.4195], ["Si", 0.6667, 0.5, 0.4195], ["Si", 0.8333, 0.8333, 0.4195], ["Si", 0.6667, 1.0, 0.4195], ["Si", 0.8333, 0.3333, 0.4195], ["Si", 0.0, 0.6667, 0.4195], ["Si", 0.0, 0.1667, 0.4195], ["C", 0.1667, 0.6667, 0.4077], ["C", 0.3333, 0.0, 0.4077], ["C", 0.1667, 0.1667, 0.4077], ["C", 0.3333, 0.5, 0.4077], ["C", 0.5, 0.8333, 0.4077], ["C", 0.5, 0.3333, 0.4077], ["C", 0.6667, 0.6667, 0.4077], ["C", 0.8333, 0.0, 0.4077], ["C", 0.6667, 0.1667, 0.4077], ["C", 0.8333, 0.5, 0.4077], ["C", 0.0, 0.8333, 0.4077], ["C", 0.0, 0.3333, 0.4077], ["Si", 0.1667, 0.6667, 0.3723], ["Si", 0.3333, 0.0, 0.3723], ["Si", 0.1667, 0.1667, 0.3723], ["Si", 0.3333, 0.5, 0.3723], ["Si", 0.5, 0.8333, 0.3723], ["Si", 0.5, 0.3333, 0.3723], ["Si", 0.6667, 0.6667, 0.3723], ["Si", 0.8333, 0.0, 0.3723], ["Si", 0.6667, 0.1667, 0.3723], ["Si", 0.8333, 0.5, 0.3723], ["Si", 0.0, 0.8333, 0.3723], ["Si", 0.0, 0.3333, 0.3723], ["C", 1.0, 0.5, 0.3606], ["C", 0.1667, 0.8333, 0.3606], ["C", 0.0, 0.0, 0.3606], ["C", 0.1667, 0.3333, 0.3606], ["C", 0.3333, 0.6667, 0.3606], ["C", 0.3333, 0.1667, 0.3606], ["C", 0.5, 0.5, 0.3606], ["C", 0.6667, 0.8333, 0.3606], ["C", 0.5, 1.0, 0.3606], ["C", 0.6667, 0.3333, 0.3606], ["C", 0.8333, 0.6667, 0.3606], ["C", 0.8333, 0.1667, 0.3606], ["Si", 1.0, 0.5, 0.3251], ["Si", 0.1667, 0.8333, 0.3251], ["Si", 0.0, 0.0, 0.3251], ["Si", 0.1667, 0.3333, 0.3251], ["Si", 0.3333, 0.6667, 0.3251], ["Si", 0.3333, 0.1667, 0.3251], ["Si", 0.5, 0.5, 0.3251], ["Si", 0.6667, 0.8333, 0.3251], ["Si", 0.5, 1.0, 0.3251], ["Si", 0.6667, 0.3333, 0.3251], ["Si", 0.8333, 0.6667, 0.3251], ["Si", 0.8333, 0.1667, 0.3251], ["C", 0.1667, 0.6667, 0.3132], ["C", 0.3333, 0.0, 0.3132], ["C", 0.1667, 0.1667, 0.3132], ["C", 0.3333, 0.5, 0.3132], ["C", 0.5, 0.8333, 0.3132], ["C", 0.5, 0.3333, 0.3132], ["C", 0.6667, 0.6667, 0.3132], ["C", 0.8333, 0.0, 0.3132], ["C", 0.6667, 0.1667, 0.3132], ["C", 0.8333, 0.5, 0.3132], ["C", 0.0, 0.8333, 0.3132], ["C", 0.0, 0.3333, 0.3132], ["H", 0.1667, 0.6667, 0.2932], ["H", 0.3333, 0.0, 0.2932], ["H", 0.1667, 0.1667, 0.2932], ["H", 0.3333, 0.5, 0.2932], ["H", 0.5, 0.8333, 0.2932], ["H", 0.5, 0.3333, 0.2932], ["H", 0.6667, 0.6667, 0.2932], ["H", 0.8333, 0.0, 0.2932], ["H", 0.6667, 0.1667, 0.2932], ["H", 0.8333, 0.5, 0.2932], ["H", 0.0, 0.8333, 0.2932], ["H", 0.0, 0.3333, 0.2932], ["Si", 0.0007, 0.4982, 0.9985], ["Si", 0.1647, 0.8293, 0.9989], ["Si", 0.0008, 0.9983, 0.9996], ["Si", 0.1659, 0.3302, 0.9992], ["Si", 0.3378, 0.6704, 0.9983], ["Si", 0.3341, 0.1698, 0.998], ["Si", 0.4988, 0.5, 0.0083], ["Si", 0.6663, 0.8334, 0.9986], ["Si", 0.4959, 0.9981, 0.9987], ["Si", 0.6715, 0.33, 0.0005], ["Si", 0.8317, 0.6625, 0.9998], ["Si", 0.8308, 0.1622, 0.998], ["C", 0.1679, 0.6642, 0.0112], ["C", 0.3308, 0.001, 0.011], ["C", 0.1681, 0.1666, 0.0115], ["C", 0.3313, 0.4993, 0.012], ["C", 0.5013, 0.8338, 0.0115], ["C", 0.5024, 0.3335, 0.0118], ["C", 0.6669, 0.6673, 0.0122], ["C", 0.8328, 0.9981, 0.0114], ["C", 0.6658, 0.1624, 0.0117], ["C", 0.8354, 0.4989, 0.012], ["C", 0.9977, 0.8296, 0.0116], ["C", 0.9986, 0.3303, 0.0108], ["Si", 0.167, 0.6666, 0.0465], ["Si", 0.3323, 0.9999, 0.0464], ["Si", 0.1665, 0.166, 0.0467], ["Si", 0.3316, 0.5001, 0.0478], ["Si", 0.5002, 0.8342, 0.0466], ["Si", 0.5002, 0.332, 0.0479], ["Si", 0.668, 0.6683, 0.048], ["Si", 0.833, 0.0003, 0.0466], ["Si", 0.6671, 0.1655, 0.0468], ["Si", 0.8349, 0.5001, 0.047], ["Si", 0.0001, 0.8327, 0.0468], ["Si", 0.9991, 0.3322, 0.0464], ["C", 0.1667, 0.5, 0.0589], ["C", 0.3333, 0.8333, 0.0589], ["C", 0.1667, 1.0, 0.0589], ["C", 0.3333, 0.3333, 0.0589], ["C", 0.5, 0.6667, 0.0589], ["C", 0.5, 0.1667, 0.0589], ["C", 0.6667, 0.5, 0.0589], ["C", 0.8333, 0.8333, 0.0589], ["C", 0.6667, 1.0, 0.0589], ["C", 0.8333, 0.3333, 0.0589], ["C", 0.0, 0.6667, 0.0589], ["C", 0.0, 0.1667, 0.0589], ["Si", 0.1667, 0.5, 0.0944], ["Si", 0.3333, 0.8333, 0.0944], ["Si", 0.1667, 1.0, 0.0944], ["Si", 0.3333, 0.3333, 0.0944], ["Si", 0.5, 0.6667, 0.0944], ["Si", 0.5, 0.1667, 0.0944], ["Si", 0.6667, 0.5, 0.0944], ["Si", 0.8333, 0.8333, 0.0944], ["Si", 0.6667, 1.0, 0.0944], ["Si", 0.8333, 0.3333, 0.0944], ["Si", 0.0, 0.6667, 0.0944], ["Si", 0.0, 0.1667, 0.0944], ["C", 0.1667, 0.6667, 0.1063], ["C", 0.3333, 0.0, 0.1063], ["C", 0.1667, 0.1667, 0.1063], ["C", 0.3333, 0.5, 0.1063], ["C", 0.5, 0.8333, 0.1063], ["C", 0.5, 0.3333, 0.1063], ["C", 0.6667, 0.6667, 0.1063], ["C", 0.8333, 0.0, 0.1063], ["C", 0.6667, 0.1667, 0.1063], ["C", 0.8333, 0.5, 0.1063], ["C", 0.0, 0.8333, 0.1063], ["C", 0.0, 0.3333, 0.1063], ["Si", 0.1667, 0.6667, 0.1417], ["Si", 0.3333, 0.0, 0.1417], ["Si", 0.1667, 0.1667, 0.1417], ["Si", 0.3333, 0.5, 0.1417], ["Si", 0.5, 0.8333, 0.1417], ["Si", 0.5, 0.3333, 0.1417], ["Si", 0.6667, 0.6667, 0.1417], ["Si", 0.8333, 0.0, 0.1417], ["Si", 0.6667, 0.1667, 0.1417], ["Si", 0.8333, 0.5, 0.1417], ["Si", 0.0, 0.8333, 0.1417], ["Si", 0.0, 0.3333, 0.1417], ["C", 1.0, 0.5, 0.1534], ["C", 0.1667, 0.8333, 0.1534], ["C", 0.0, 0.0, 0.1534], ["C", 0.1667, 0.3333, 0.1534], ["C", 0.3333, 0.6667, 0.1534], ["C", 0.3333, 0.1667, 0.1534], ["C", 0.5, 0.5, 0.1534], ["C", 0.6667, 0.8333, 0.1534], ["C", 0.5, 1.0, 0.1534], ["C", 0.6667, 0.3333, 0.1534], ["C", 0.8333, 0.6667, 0.1534], ["C", 0.8333, 0.1667, 0.1534], ["Si", 1.0, 0.5, 0.1889], ["Si", 0.1667, 0.8333, 0.1889], ["Si", 0.0, 0.0, 0.1889], ["Si", 0.1667, 0.3333, 0.1889], ["Si", 0.3333, 0.6667, 0.1889], ["Si", 0.3333, 0.1667, 0.1889], ["Si", 0.5, 0.5, 0.1889], ["Si", 0.6667, 0.8333, 0.1889], ["Si", 0.5, 1.0, 0.1889], ["Si", 0.6667, 0.3333, 0.1889], ["Si", 0.8333, 0.6667, 0.1889], ["Si", 0.8333, 0.1667, 0.1889], ["C", 0.1667, 0.6667, 0.2007], ["C", 0.3333, 0.0, 0.2007], ["C", 0.1667, 0.1667, 0.2007], ["C", 0.3333, 0.5, 0.2007], ["C", 0.5, 0.8333, 0.2007], ["C", 0.5, 0.3333, 0.2007], ["C", 0.6667, 0.6667, 0.2007], ["C", 0.8333, 0.0, 0.2007], ["C", 0.6667, 0.1667, 0.2007], ["C", 0.8333, 0.5, 0.2007], ["C", 0.0, 0.8333, 0.2007], ["C", 0.0, 0.3333, 0.2007], ["H", 0.1667, 0.6667, 0.2208], ["H", 0.3333, 0.0, 0.2208], ["H", 0.1667, 0.1667, 0.2208], ["H", 0.3333, 0.5, 0.2208], ["H", 0.5, 0.8333, 0.2208], ["H", 0.5, 0.3333, 0.2208], ["H", 0.6667, 0.6667, 0.2208], ["H", 0.8333, 0.0, 0.2208], ["H", 0.6667, 0.1667, 0.2208], ["H", 0.8333, 0.5, 0.2208], ["H", 0.0, 0.8333, 0.2208], ["H", 0.0, 0.3333, 0.2208], ["Ca", 0.0904, 0.1675, 0.7502], ["O", 0.5134, 0.2806, 0.8576], ["O", 0.2571, 0.3006, 0.8097], ["O", 0.505, 0.4911, 0.5454], ["Ca", 0.134, 0.4217, 0.6749], ["Ca", 0.3325, 0.5226, 0.7289], ["O", 0.6419, 0.7472, 0.6985], ["O", 0.4848, 0.9927, 0.9688], ["Ca", 0.018, 0.6628, 0.6717], ["O", 0.3332, 0.1721, 0.5438], ["O", 0.8387, 0.9901, 0.9143], ["O", 0.566, 0.6292, 0.6543], ["Si", 0.8407, 0.1337, 0.6359], ["O", 0.0331, 0.9741, 0.6014], ["Ca", 0.929, 0.296, 0.7262], ["O", 0.9423, 0.4345, 0.8182], ["O", 0.1226, 0.5705, 0.6445], ["O", 0.8315, 0.9897, 0.6492], ["O", 0.015, 0.0127, 0.5446], ["Ca", 0.3088, 0.0038, 0.9446], ["O", 0.363, 0.5715, 0.6887], ["O", 0.1564, 0.8198, 0.9688], ["O", 0.124, 0.8712, 0.651], ["O", 0.8729, 0.6508, 0.7071], ["Ca", 0.5775, 0.3265, 0.7393], ["O", 0.7344, 0.0758, 0.6106], ["O", 0.2398, 0.9829, 0.6957], ["Ca", 0.8432, 0.5172, 0.5675], ["O", 0.0385, 0.5295, 0.7051], ["Ca", 0.5575, 0.1563, 0.6224], ["Ca", 0.9791, 0.6593, 0.9422], ["O", 0.81, 0.6511, 0.9695], ["O", 0.169, 0.8284, 0.5456], ["O", 0.0129, 0.2614, 0.6336], ["Ca", 0.6065, 0.8279, 0.6253], ["Si", 0.0115, 0.3518, 0.5557], ["Ca", 0.0568, 0.3116, 0.8067], ["Ca", 0.0127, 0.1662, 0.9433], ["O", 0.4032, 0.0405, 0.6542], ["O", 0.8935, 0.6489, 0.8669], ["O", 0.6635, 0.8366, 0.5461], ["O", 0.7628, 0.2147, 0.6509], ["O", 0.3384, 0.6648, 0.5455], ["Ca", 0.4262, 0.3492, 0.781], ["Ca", 0.2144, 0.4868, 0.6088], ["Ca", 0.4778, 0.3136, 0.5717], ["O", 0.6721, 0.3308, 0.546], ["O", 0.3862, 0.7259, 0.6044], ["Ca", 0.1802, 0.5053, 0.9449], ["O", 0.8182, 0.4248, 0.7367], ["O", 0.0079, 0.3136, 0.7672], ["O", 0.9966, 0.4959, 0.9678], ["O", 0.3622, 0.3864, 0.6046], ["O", 0.8205, 0.5768, 0.6476], ["O", 0.0619, 0.8663, 0.9205], ["Ca", 0.8478, 0.872, 0.5707], ["Ca", 0.8515, 0.841, 0.9433], ["Ca", 0.706, 0.466, 0.8837], ["Ca", 0.1716, 0.1772, 0.6218], ["Ca", 0.7429, 0.7221, 0.7345], ["O", 0.0003, 0.3839, 0.5849], ["Ca", 0.8895, 0.4264, 0.6268], ["O", 0.8244, 0.1557, 0.9672], ["O", 0.0027, 0.4882, 0.5427], ["Ca", 0.9761, 0.8895, 0.885], ["O", 0.0115, 0.3429, 0.9181], ["O", 0.4967, 0.8297, 0.6644], ["Si", 0.9452, 0.5745, 0.7241], ["O", 0.6889, 0.373, 0.601], ["O", 0.075, 0.1203, 0.8672], ["Ca", 0.5952, 0.1184, 0.6838], ["Ca", 0.1833, 0.0064, 0.5693], ["O", 0.5123, 0.0018, 0.5442], ["Ca", 0.588, 0.4474, 0.9529], ["Ca", 0.6942, 0.3396, 0.8271], ["Ca", 0.9054, 0.8258, 0.6308], ["O", 0.6705, 0.8242, 0.9684], ["O", 0.3479, 0.6641, 0.9686], ["Ca", 0.1425, 0.9172, 0.7335], ["O", 0.1744, 0.3379, 0.969], ["O", 0.0352, 0.679, 0.7474], ["Ca", 0.3038, 0.8032, 0.6372], ["O", 0.5503, 0.3071, 0.6977], ["O", 0.7963, 0.3032, 0.8683], ["Ca", 0.3114, 0.2304, 0.7025], ["O", 0.9475, 0.9478, 0.733], ["O", 0.8649, 0.2012, 0.5453], ["O", 0.8386, 0.6834, 0.5458], ["O", 0.1501, 0.3437, 0.5452], ["Ca", 0.6288, 0.9673, 0.9421], ["O", 0.6428, 0.3585, 0.7872], ["O", 0.7008, 0.7207, 0.6021], ["Ca", 0.9882, 0.5192, 0.8573], ["Ca", 0.5013, 0.6499, 0.5702], ["Ca", 0.5729, 0.1322, 0.8786], ["Ca", 0.6714, 0.53, 0.6811], ["Ca", 0.8941, 0.4592, 0.7775], ["O", 0.7636, 0.1138, 0.7065], ["Ca", 0.5995, 0.5104, 0.6214], ["O", 0.3059, 0.1736, 0.747], ["O", 0.4087, 0.057, 0.5917], ["Si", 0.5144, 0.6996, 0.6767], ["Ca", 0.7906, 0.3081, 0.9379], ["Ca", 0.8451, 0.9807, 0.694], ["Si", 0.2491, 0.0148, 0.6655], ["Ca", 0.3476, 0.8408, 0.5696], ["O", 0.1485, 0.3088, 0.7142], ["O", 0.5759, 0.1118, 0.9177], ["O", 0.0044, 0.0013, 0.9696], ["O", 0.7468, 0.4932, 0.9235], ["Ca", 0.6691, 0.1474, 0.5707], ["O", 0.231, 0.1568, 0.6617], ["O", 0.3536, 0.1967, 0.968], ["Ca", 0.925, 0.1835, 0.887], ["O", 0.6713, 0.329, 0.9705], ["O", 0.5208, 0.5143, 0.7458], ["Ca", 0.283, 0.2286, 0.8471]]}, "structure_after_r2scan": {"lattice_angstrom": [[9.228, 5.328, 0.0], [-9.228, 5.328, 0.0], [0.0, 0.0, 53.321]], "sites_fractional": [["Si", 0.0011, 0.5018, 0.5116], ["Si", 0.1657, 0.8325, 0.5148], ["Si", 0.0019, 0.0023, 0.5144], ["Si", 0.1678, 0.3345, 0.5135], ["Si", 0.3336, 0.6657, 0.5147], ["Si", 0.3325, 0.1661, 0.5135], ["Si", 0.5015, 0.4973, 0.5148], ["Si", 0.6635, 0.8334, 0.5151], ["Si", 0.4997, 0.9984, 0.514], ["Si", 0.6653, 0.3313, 0.5145], ["Si", 0.8338, 0.6722, 0.5149], ["Si", 0.8362, 0.1688, 0.5129], ["C", 0.1678, 0.6674, 0.5022], ["C", 0.3329, 0.9989, 0.5023], ["C", 0.1666, 0.1686, 0.5021], ["C", 0.3347, 0.4995, 0.5028], ["C", 0.4988, 0.8323, 0.5022], ["C", 0.5012, 0.3324, 0.5022], ["C", 0.6659, 0.6675, 0.5029], ["C", 0.8327, 0.0004, 0.503], ["C", 0.6683, 0.1669, 0.5026], ["C", 0.8324, 0.5017, 0.503], ["C", 0.0008, 0.8348, 0.5024], ["C", 0.0014, 0.3343, 0.5013], ["Si", 0.1673, 0.6674, 0.4668], ["Si", 0.3329, 0.9993, 0.467], ["Si", 0.1666, 0.1671, 0.4668], ["Si", 0.3338, 0.4998, 0.4671], ["Si", 0.4996, 0.8327, 0.467], ["Si", 0.5004, 0.3332, 0.4669], ["Si", 0.6664, 0.6669, 0.4673], ["Si", 0.8327, 0.9996, 0.4671], ["Si", 0.6666, 0.1665, 0.4669], ["Si", 0.8325, 0.5005, 0.467], ["Si", 0.0001, 0.8336, 0.4671], ["Si", 0.0003, 0.3331, 0.4661], ["C", 0.1667, 0.5, 0.455], ["C", 0.3333, 0.8333, 0.455], ["C", 0.1667, 1.0, 0.455], ["C", 0.3333, 0.3333, 0.455], ["C", 0.5, 0.6667, 0.455], ["C", 0.5, 0.1667, 0.455], ["C", 0.6667, 0.5, 0.455], ["C", 0.8333, 0.8333, 0.455], ["C", 0.6667, 1.0, 0.455], ["C", 0.8333, 0.3333, 0.455], ["C", 0.0, 0.6667, 0.455], ["C", 0.0, 0.1667, 0.455], ["Si", 0.1667, 0.5, 0.4195], ["Si", 0.3333, 0.8333, 0.4195], ["Si", 0.1667, 1.0, 0.4195], ["Si", 0.3333, 0.3333, 0.4195], ["Si", 0.5, 0.6667, 0.4195], ["Si", 0.5, 0.1667, 0.4195], ["Si", 0.6667, 0.5, 0.4195], ["Si", 0.8333, 0.8333, 0.4195], ["Si", 0.6667, 1.0, 0.4195], ["Si", 0.8333, 0.3333, 0.4195], ["Si", 0.0, 0.6667, 0.4195], ["Si", 0.0, 0.1667, 0.4195], ["C", 0.1667, 0.6667, 0.4077], ["C", 0.3333, 0.0, 0.4077], ["C", 0.1667, 0.1667, 0.4077], ["C", 0.3333, 0.5, 0.4077], ["C", 0.5, 0.8333, 0.4077], ["C", 0.5, 0.3333, 0.4077], ["C", 0.6667, 0.6667, 0.4077], ["C", 0.8333, 0.0, 0.4077], ["C", 0.6667, 0.1667, 0.4077], ["C", 0.8333, 0.5, 0.4077], ["C", 0.0, 0.8333, 0.4077], ["C", 0.0, 0.3333, 0.4077], ["Si", 0.1667, 0.6667, 0.3723], ["Si", 0.3333, 0.0, 0.3723], ["Si", 0.1667, 0.1667, 0.3723], ["Si", 0.3333, 0.5, 0.3723], ["Si", 0.5, 0.8333, 0.3723], ["Si", 0.5, 0.3333, 0.3723], ["Si", 0.6667, 0.6667, 0.3723], ["Si", 0.8333, 0.0, 0.3723], ["Si", 0.6667, 0.1667, 0.3723], ["Si", 0.8333, 0.5, 0.3723], ["Si", 0.0, 0.8333, 0.3723], ["Si", 0.0, 0.3333, 0.3723], ["C", 1.0, 0.5, 0.3606], ["C", 0.1667, 0.8333, 0.3606], ["C", 0.0, 0.0, 0.3606], ["C", 0.1667, 0.3333, 0.3606], ["C", 0.3333, 0.6667, 0.3606], ["C", 0.3333, 0.1667, 0.3606], ["C", 0.5, 0.5, 0.3606], ["C", 0.6667, 0.8333, 0.3606], ["C", 0.5, 1.0, 0.3606], ["C", 0.6667, 0.3333, 0.3606], ["C", 0.8333, 0.6667, 0.3606], ["C", 0.8333, 0.1667, 0.3606], ["Si", 1.0, 0.5, 0.3251], ["Si", 0.1667, 0.8333, 0.3251], ["Si", 0.0, 0.0, 0.3251], ["Si", 0.1667, 0.3333, 0.3251], ["Si", 0.3333, 0.6667, 0.3251], ["Si", 0.3333, 0.1667, 0.3251], ["Si", 0.5, 0.5, 0.3251], ["Si", 0.6667, 0.8333, 0.3251], ["Si", 0.5, 1.0, 0.3251], ["Si", 0.6667, 0.3333, 0.3251], ["Si", 0.8333, 0.6667, 0.3251], ["Si", 0.8333, 0.1667, 0.3251], ["C", 0.1667, 0.6667, 0.3132], ["C", 0.3333, 0.0, 0.3132], ["C", 0.1667, 0.1667, 0.3132], ["C", 0.3333, 0.5, 0.3132], ["C", 0.5, 0.8333, 0.3132], ["C", 0.5, 0.3333, 0.3132], ["C", 0.6667, 0.6667, 0.3132], ["C", 0.8333, 0.0, 0.3132], ["C", 0.6667, 0.1667, 0.3132], ["C", 0.8333, 0.5, 0.3132], ["C", 0.0, 0.8333, 0.3132], ["C", 0.0, 0.3333, 0.3132], ["H", 0.1667, 0.6667, 0.2932], ["H", 0.3333, 0.0, 0.2932], ["H", 0.1667, 0.1667, 0.2932], ["H", 0.3333, 0.5, 0.2932], ["H", 0.5, 0.8333, 0.2932], ["H", 0.5, 0.3333, 0.2932], ["H", 0.6667, 0.6667, 0.2932], ["H", 0.8333, 0.0, 0.2932], ["H", 0.6667, 0.1667, 0.2932], ["H", 0.8333, 0.5, 0.2932], ["H", 0.0, 0.8333, 0.2932], ["H", 0.0, 0.3333, 0.2932], ["Si", 0.9997, 0.4977, 0.999], ["Si", 0.1603, 0.8246, 0.9998], ["Si", 0.0031, 0.9993, 0.9998], ["Si", 0.1659, 0.3313, 0.9996], ["Si", 0.3391, 0.6712, 0.9985], ["Si", 0.3342, 0.1732, 0.9986], ["Si", 0.4981, 0.5007, 0.0086], ["Si", 0.6664, 0.8341, 0.9989], ["Si", 0.4935, 0.9995, 0.998], ["Si", 0.6712, 0.3306, 0.0006], ["Si", 0.8298, 0.6611, 0.9998], ["Si", 0.8304, 0.1624, 0.9986], ["C", 0.1681, 0.663, 0.0114], ["C", 0.3282, 0.0002, 0.0104], ["C", 0.1678, 0.1675, 0.0117], ["C", 0.331, 0.5, 0.012], ["C", 0.5016, 0.8364, 0.011], ["C", 0.5028, 0.3344, 0.012], ["C", 0.6665, 0.6676, 0.012], ["C", 0.8343, 0.9987, 0.0111], ["C", 0.6643, 0.1622, 0.0114], ["C", 0.8349, 0.4991, 0.0119], ["C", 0.9957, 0.8289, 0.0116], ["C", 0.998, 0.3305, 0.0109], ["Si", 0.1671, 0.6661, 0.0467], ["Si", 0.3318, 0.9997, 0.0463], ["Si", 0.1663, 0.1661, 0.0469], ["Si", 0.3317, 0.5001, 0.048], ["Si", 0.5003, 0.8349, 0.0465], ["Si", 0.5003, 0.3325, 0.0481], ["Si", 0.6676, 0.668, 0.0481], ["Si", 0.8333, 0.0004, 0.0466], ["Si", 0.6667, 0.1652, 0.0467], ["Si", 0.8348, 0.5001, 0.0471], ["Si", 0.9995, 0.8324, 0.0469], ["Si", 0.9989, 0.3322, 0.0466], ["C", 0.1667, 0.5, 0.0589], ["C", 0.3333, 0.8333, 0.0589], ["C", 0.1667, 1.0, 0.0589], ["C", 0.3333, 0.3333, 0.0589], ["C", 0.5, 0.6667, 0.0589], ["C", 0.5, 0.1667, 0.0589], ["C", 0.6667, 0.5, 0.0589], ["C", 0.8333, 0.8333, 0.0589], ["C", 0.6667, 1.0, 0.0589], ["C", 0.8333, 0.3333, 0.0589], ["C", 0.0, 0.6667, 0.0589], ["C", 0.0, 0.1667, 0.0589], ["Si", 0.1667, 0.5, 0.0944], ["Si", 0.3333, 0.8333, 0.0944], ["Si", 0.1667, 1.0, 0.0944], ["Si", 0.3333, 0.3333, 0.0944], ["Si", 0.5, 0.6667, 0.0944], ["Si", 0.5, 0.1667, 0.0944], ["Si", 0.6667, 0.5, 0.0944], ["Si", 0.8333, 0.8333, 0.0944], ["Si", 0.6667, 1.0, 0.0944], ["Si", 0.8333, 0.3333, 0.0944], ["Si", 0.0, 0.6667, 0.0944], ["Si", 0.0, 0.1667, 0.0944], ["C", 0.1667, 0.6667, 0.1063], ["C", 0.3333, 0.0, 0.1063], ["C", 0.1667, 0.1667, 0.1063], ["C", 0.3333, 0.5, 0.1063], ["C", 0.5, 0.8333, 0.1063], ["C", 0.5, 0.3333, 0.1063], ["C", 0.6667, 0.6667, 0.1063], ["C", 0.8333, 0.0, 0.1063], ["C", 0.6667, 0.1667, 0.1063], ["C", 0.8333, 0.5, 0.1063], ["C", 0.0, 0.8333, 0.1063], ["C", 0.0, 0.3333, 0.1063], ["Si", 0.1667, 0.6667, 0.1417], ["Si", 0.3333, 0.0, 0.1417], ["Si", 0.1667, 0.1667, 0.1417], ["Si", 0.3333, 0.5, 0.1417], ["Si", 0.5, 0.8333, 0.1417], ["Si", 0.5, 0.3333, 0.1417], ["Si", 0.6667, 0.6667, 0.1417], ["Si", 0.8333, 0.0, 0.1417], ["Si", 0.6667, 0.1667, 0.1417], ["Si", 0.8333, 0.5, 0.1417], ["Si", 0.0, 0.8333, 0.1417], ["Si", 0.0, 0.3333, 0.1417], ["C", 1.0, 0.5, 0.1534], ["C", 0.1667, 0.8333, 0.1534], ["C", 0.0, 0.0, 0.1534], ["C", 0.1667, 0.3333, 0.1534], ["C", 0.3333, 0.6667, 0.1534], ["C", 0.3333, 0.1667, 0.1534], ["C", 0.5, 0.5, 0.1534], ["C", 0.6667, 0.8333, 0.1534], ["C", 0.5, 1.0, 0.1534], ["C", 0.6667, 0.3333, 0.1534], ["C", 0.8333, 0.6667, 0.1534], ["C", 0.8333, 0.1667, 0.1534], ["Si", 1.0, 0.5, 0.1889], ["Si", 0.1667, 0.8333, 0.1889], ["Si", 0.0, 0.0, 0.1889], ["Si", 0.1667, 0.3333, 0.1889], ["Si", 0.3333, 0.6667, 0.1889], ["Si", 0.3333, 0.1667, 0.1889], ["Si", 0.5, 0.5, 0.1889], ["Si", 0.6667, 0.8333, 0.1889], ["Si", 0.5, 1.0, 0.1889], ["Si", 0.6667, 0.3333, 0.1889], ["Si", 0.8333, 0.6667, 0.1889], ["Si", 0.8333, 0.1667, 0.1889], ["C", 0.1667, 0.6667, 0.2007], ["C", 0.3333, 0.0, 0.2007], ["C", 0.1667, 0.1667, 0.2007], ["C", 0.3333, 0.5, 0.2007], ["C", 0.5, 0.8333, 0.2007], ["C", 0.5, 0.3333, 0.2007], ["C", 0.6667, 0.6667, 0.2007], ["C", 0.8333, 0.0, 0.2007], ["C", 0.6667, 0.1667, 0.2007], ["C", 0.8333, 0.5, 0.2007], ["C", 0.0, 0.8333, 0.2007], ["C", 0.0, 0.3333, 0.2007], ["H", 0.1667, 0.6667, 0.2208], ["H", 0.3333, 0.0, 0.2208], ["H", 0.1667, 0.1667, 0.2208], ["H", 0.3333, 0.5, 0.2208], ["H", 0.5, 0.8333, 0.2208], ["H", 0.5, 0.3333, 0.2208], ["H", 0.6667, 0.6667, 0.2208], ["H", 0.8333, 0.0, 0.2208], ["H", 0.6667, 0.1667, 0.2208], ["H", 0.8333, 0.5, 0.2208], ["H", 0.0, 0.8333, 0.2208], ["H", 0.0, 0.3333, 0.2208], ["Ca", 0.0513, 0.1428, 0.7515], ["O", 0.4935, 0.3302, 0.8593], ["O", 0.2331, 0.3183, 0.8102], ["O", 0.5017, 0.4875, 0.5454], ["Ca", 0.0994, 0.3862, 0.674], ["Ca", 0.2982, 0.5001, 0.728], ["O", 0.6057, 0.7136, 0.6992], ["O", 0.4782, 0.9982, 0.9676], ["Ca", 0.9929, 0.6344, 0.6719], ["O", 0.3266, 0.1664, 0.5436], ["O", 0.8555, 0.9871, 0.9153], ["O", 0.545, 0.6025, 0.6542], ["Si", 0.8188, 0.1118, 0.6377], ["O", 0.0199, 0.9556, 0.602], ["Ca", 0.891, 0.2711, 0.7275], ["O", 0.9186, 0.4421, 0.8184], ["O", 0.1009, 0.5466, 0.6452], ["O", 0.8059, 0.9658, 0.6509], ["O", 0.0061, 0.0078, 0.5446], ["Ca", 0.2619, 0.993, 0.9484], ["O", 0.3321, 0.5282, 0.6874], ["O", 0.1413, 0.8025, 0.9697], ["O", 0.1026, 0.8457, 0.6524], ["O", 0.846, 0.6298, 0.7073], ["Ca", 0.542, 0.3019, 0.7412], ["O", 0.714, 0.058, 0.6124], ["O", 0.2185, 0.9632, 0.6971], ["Ca", 0.8349, 0.51, 0.5667], ["O", 0.0076, 0.5034, 0.7063], ["Ca", 0.5373, 0.1373, 0.6224], ["Ca", 0.9734, 0.653, 0.9427], ["O", 0.8063, 0.6457, 0.9692], ["O", 0.165, 0.8269, 0.5454], ["O", 0.9918, 0.2366, 0.6352], ["Ca", 0.5874, 0.8062, 0.6257], ["Si", 0.0067, 0.3469, 0.5556], ["Ca", 0.0215, 0.3053, 0.8089], ["Ca", 0.0129, 0.1698, 0.9443], ["O", 0.3813, 0.0207, 0.6551], ["O", 0.893, 0.6972, 0.8658], ["O", 0.659, 0.8327, 0.5459], ["O", 0.7458, 0.196, 0.6531], ["O", 0.334, 0.6632, 0.5452], ["Ca", 0.3928, 0.3401, 0.7819], ["Ca", 0.2068, 0.4737, 0.6085], ["Ca", 0.4717, 0.3062, 0.5707], ["O", 0.6664, 0.3258, 0.5457], ["O", 0.3705, 0.7126, 0.6049], ["Ca", 0.1806, 0.5087, 0.9462], ["O", 0.7845, 0.4054, 0.7374], ["O", 0.9623, 0.2851, 0.769], ["O", 0.9939, 0.4934, 0.9679], ["O", 0.3479, 0.368, 0.6056], ["O", 0.7974, 0.5507, 0.648], ["O", 0.0664, 0.8632, 0.9208], ["Ca", 0.839, 0.8596, 0.5699], ["Ca", 0.8522, 0.8411, 0.945], ["Ca", 0.6945, 0.5288, 0.8816], ["Ca", 0.1575, 0.1586, 0.6223], ["Ca", 0.7091, 0.6931, 0.7349], ["O", 0.9935, 0.3742, 0.5852], ["Ca", 0.8722, 0.4028, 0.626], ["O", 0.8245, 0.1545, 0.9675], ["O", 0.999, 0.4846, 0.5431], ["Ca", 0.9799, 0.9212, 0.8868], ["O", 0.0113, 0.3498, 0.9193], ["O", 0.4638, 0.7933, 0.6645], ["Si", 0.9154, 0.5526, 0.7247], ["O", 0.677, 0.3553, 0.6007], ["O", 0.0491, 0.1425, 0.8667], ["Ca", 0.5679, 0.1052, 0.6851], ["Ca", 0.174, 0.0026, 0.5686], ["O", 0.507, 0.9985, 0.5444], ["Ca", 0.5709, 0.4369, 0.9543], ["Ca", 0.6649, 0.352, 0.8291], ["Ca", 0.8889, 0.8077, 0.6309], ["O", 0.6733, 0.8267, 0.9685], ["O", 0.3524, 0.667, 0.9685], ["Ca", 0.1084, 0.8953, 0.7343], ["O", 0.1747, 0.34, 0.9692], ["O", 0.0055, 0.6578, 0.748], ["Ca", 0.2828, 0.78, 0.6381], ["O", 0.5193, 0.2856, 0.6995], ["O", 0.7753, 0.363, 0.8673], ["Ca", 0.2795, 0.2088, 0.7034], ["O", 0.9108, 0.9222, 0.7335], ["O", 0.86, 0.198, 0.5452], ["O", 0.8353, 0.6788, 0.5457], ["O", 0.1464, 0.3407, 0.5453], ["Ca", 0.6293, 0.9697, 0.9437], ["O", 0.6105, 0.3489, 0.7877], ["O", 0.6888, 0.7064, 0.6025], ["Ca", 0.9737, 0.5537, 0.856], ["Ca", 0.4946, 0.6468, 0.5687], ["Ca", 0.5819, 0.2288, 0.8892], ["Ca", 0.6464, 0.5049, 0.6813], ["Ca", 0.8604, 0.4447, 0.7783], ["O", 0.721, 0.0847, 0.7094], ["Ca", 0.5861, 0.4924, 0.6208], ["O", 0.2679, 0.1503, 0.7483], ["O", 0.3927, 0.0485, 0.5918], ["Si", 0.4828, 0.6636, 0.6763], ["Ca", 0.8005, 0.3153, 0.9402], ["Ca", 0.8013, 0.952, 0.6955], ["Si", 0.226, 0.9914, 0.6667], ["Ca", 0.3397, 0.8363, 0.569], ["O", 0.1112, 0.2823, 0.7156], ["O", 0.6647, 0.1288, 0.9129], ["O", 0.018, 0.0038, 0.9693], ["O", 0.6993, 0.4618, 0.9202], ["Ca", 0.6643, 0.1438, 0.5702], ["O", 0.2044, 0.1311, 0.6628], ["O", 0.3537, 0.2045, 0.9684], ["Ca", 0.8819, 0.1768, 0.8911], ["O", 0.669, 0.3295, 0.9705], ["O", 0.484, 0.4906, 0.7462], ["Ca", 0.2603, 0.2626, 0.849]]}, "definitions": "The barrier for holes is the channel's valence edge less the insulator's, and that for electrons is the insulator's conduction edge less the channel's. By our own rule, the glass's valence edge passes over one filled level for every 20 anions, which in oxides usually puts it 0.2 to 0.7 eV under the highest, and with nitrogen can put it further. Its conduction edge passes over up to as many empty levels that are spread over fewer than ten atoms.", "run_times": ["r²SCAN and HSE06 on the channel's crystal (8 atoms): 8 s on 16 vCPUs (Intel Xeon).", "melt, quench and vibrations of the glass with PET-MAD, 6 runs (111 atoms): 1,901 to 1,991 s each on 4 vCPUs (AMD EPYC).", "r²SCAN relaxation of the glass in the DFT code, 6 runs (111 atoms): 88 to 778 s each on 16 vCPUs (AMD EPYC, Intel Xeon).", "levels of the glass in the DFT code, once with HSE06 and twice with dielectric-dependent PBE0, 6 runs (111 atoms): 280 to 540 s each on 16 vCPUs (AMD EPYC, Intel Xeon).", "melt and quench of the insulator on the channel with PET-MAD, 10 runs (285 atoms): 1,334 to 2,200 s each on 16 vCPUs (AMD EPYC).", "r²SCAN relaxation of the stack in the DFT code, 10 runs (381 atoms): 243 to 805 s each on 16 vCPUs (Intel Xeon)."]}